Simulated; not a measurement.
{"material": "amorphous As₁₇Te₈₃", "family": "selector and phase-change alloys", "design": {"base": "Te", "second": "As", "second_percent": 17, "third": null, "third_percent": 0, "fourth": null, "fourth_percent": 0}, "nominal_atomic_percent": {"As": 17.0, "Te": 83.0}, "method": "One cell of this glass, which learned potentials quenched from the melt and DFT then relaxed. One cell's values scatter about the glass's. The melts were cooled under a load, which was chosen to bring six trial glasses near their measured densities. So fast a quench leaves more disorder than a real glass has, and the composition may really crystallise or unmix. VASP then calculated the cells in r²SCAN+rVV10 at one k-point, without spin. A cell counts as relaxed if no force is over 0.15 eV/Å. A learned potential proposes how the ions follow a strain or a field, and directions in which it slides are pinned. That can leave one cell's modulus a fifth too high. The moduli are Voigt's averages, an upper bound. Neighbours are counted within 0.4 Å of the sum of their covalent radii but not across four-membered rings, and their means are over the atoms. The mean bond length averages each kind of bond's median. The formation energy is from the elements' crystals and molecules, whose runs had their own cutoff and k-meshes, with no correction. The electrons' responses are plain r²SCAN's. The spectrum is of independent electrons on a finer mesh, with the empty bands raised by HSE06's shift. Tauc's line is fitted where α is 100,000 to 400,000 per cm. The index is at 1550 nm, from that spectrum alone. The index leaves out the defects' absorption, below the Tauc gap or under 0.25 eV in r²SCAN. A nearly gapless cell's index can be a fifth from the others'.", "check_against_measurements": {"summary": "Against measurements on chalcogenide films and glasses, this method's mean error, and its root-mean-square error in a change, were: density 3% low and 4% (32 cases, and 1 with no value); Young's modulus 14% low and 20% (32 cases); index 7% high and 11% (18 cases); dielectric constant κ 4% high and 24% (8 cases, and 2 with no value); Tauc gap 22% low and 29% (27 cases). Over amorphous materials of all sorts, they were 1% high and 2% for 50 bond lengths, and 1% high and 13% for 53 coordination numbers. Between like materials the Tauc gap did no better than predicting no change. There were too few cases to judge dielectric constant κ. No formation energy or thermal conductivity was compared.", "properties": {"density": {"bar": "met", "least_change_taken_as_resolved": "10%"}, "Young's modulus": {"bar": "missed, with an error in a change of 20%, against a bar of 13% and 44% for predicting no change", "least_change_taken_as_resolved": "22%"}, "refractive index": {"bar": "missed, with an error in a change of 11%, against a bar of 3.5% and 22% for predicting no change", "least_change_taken_as_resolved": "13%"}, "mean bond length": {"bar": "missed, with an error in a change of 2.7% among films, against a bar of 2% and 22% for predicting no change", "least_change_taken_as_resolved": "4%"}, "mean coordination number": {"bar": "missed, with an error in a change of 13% (15% among films), against a bar of 10% and 69% for predicting no change", "least_change_taken_as_resolved": "17%"}}, "failed": {"Tauc gap, between like materials": "an error in a change of 29%, against a bar of 9% and 24% for predicting no change"}}, "atoms_in_the_cell": {"As": 18, "Te": 85}, "density_g_per_cm3": 5.566, "youngs_modulus_gpa": 18.448, "mean_coordination": 2.388, "mean_bond_length_angstrom": 2.775, "formation_energy_ev_per_atom": 0.124, "bulk_modulus_gpa": 14.354, "shear_modulus_gpa": 7.174, "failures": [], "structure_from_the_learned_potential": {"cubic_cell_side_angstrom": 15.15, "positions_angstrom": {"As": [[9.49, 10.116, 2.923], [11.468, 2.167, 1.303], [12.043, 13.294, 0.942], [2.484, 8.188, 10.515], [8.616, 5.39, 11.471], [14.493, 10.342, 10.427], [12.956, 0.788, 12.792], [5.969, 7.708, 10.043], [7.962, 3.293, 5.337], [8.812, 0.961, 5.149], [4.153, 3.245, 4.791], [0.184, 13.011, 2.849], [12.513, 10.812, 7.106], [5.866, 13.002, 6.243], [10.739, 4.235, 11.02], [7.266, 12.05, 4.505], [6.409, 0.519, 14.69], [8.82, 1.001, 2.635]], "Te": [[0.499, 13.305, 14.114], [6.328, 0.256, 2.201], [10.742, 8.088, 12.682], [2.904, 1.323, 6.274], [3.071, 12.453, 5.7], [5.29, 6.587, 13.763], [13.217, 6.166, 6.236], [8.938, 10.536, 14.133], [5.692, 0.001, 10.345], [2.56, 12.567, 1.853], [12.328, 14.054, 4.795], [0.156, 8.096, 9.273], [1.955, 10.958, 11.233], [6.174, 0.398, 5.808], [13.48, 9.226, 13.362], [0.251, 11.799, 5.161], [5.608, 10.892, 2.749], [4.094, 8.773, 8.504], [10.375, 12.27, 10.345], [1.05, 8.732, 5.528], [6.754, 12.371, 11.913], [10.277, 13.352, 2.913], [10.335, 4.54, 5.116], [7.597, 3.366, 14.837], [14.584, 7.332, 15.084], [0.079, 1.389, 14.108], [0.907, 4.945, 12.133], [3.167, 1.018, 0.092], [5.036, 4.209, 11.145], [12.645, 7.407, 3.297], [10.71, 8.75, 4.799], [7.627, 2.966, 11.671], [9.491, 7.28, 8.33], [10.721, 9.232, 0.821], [11.196, 2.657, 13.787], [10.604, 3.954, 8.348], [3.067, 12.427, 8.482], [14.072, 2.529, 6.105], [11.679, 12.226, 12.748], [3.243, 14.472, 11.81], [1.131, 10.528, 13.876], [7.49, 9.878, 5.992], [1.89, 4.636, 1.232], [5.813, 5.52, 2.605], [4.472, 2.26, 9.206], [13.444, 0.312, 1.516], [13.069, 4.949, 14.245], [13.253, 4.017, 1.778], [2.508, 6.998, 14.249], [7.249, 11.652, 8.23], [14.152, 13.324, 11.749], [7.162, 6.233, 7.199], [9.851, 0.064, 10.746], [12.461, 6.254, 10.956], [8.005, 12.58, 0.631], [0.158, 8.449, 2.923], [8.737, 3.768, 2.204], [9.075, 6.043, 13.972], [8.187, 0.324, 8.51], [1.767, 3.131, 3.568], [2.523, 5.405, 9.946], [14.616, 11.895, 8.247], [4.538, 3.775, 0.659], [13.707, 1.903, 10.549], [2.552, 0.374, 2.712], [13.489, 4.732, 8.691], [14.427, 15.046, 6.876], [4.02, 5.32, 6.353], [7.253, 8.649, 2.983], [12.28, 0.087, 8.957], [1.982, 2.212, 12.187], [1.014, 5.966, 6.129], [1.67, 14.675, 9.374], [8.925, 14.79, 14.315], [11.72, 9.684, 9.358], [3.756, 7.111, 3.469], [13.583, 11.309, 1.882], [10.791, 12.916, 6.853], [3.201, 8.796, 1.295], [7.693, 3.426, 8.049], [8.129, 9.198, 9.898], [11.476, 1.995, 4.546], [5.136, 13.239, 13.937], [1.239, 2.985, 7.72], [5.458, 8.968, 12.352]]}}, "structure_relaxed_by_dft": {"cubic_cell_side_angstrom": 15.38, "positions_angstrom": {"As": [[9.532, 10.277, 2.99], [11.809, 2.421, 1.748], [12.331, 13.789, 1.091], [2.613, 8.401, 11.126], [8.609, 5.364, 11.59], [14.818, 10.406, 10.893], [13.147, 0.987, 13.004], [5.925, 7.893, 10.32], [8.032, 3.283, 5.493], [8.979, 1.037, 5.114], [4.161, 3.148, 4.543], [0.311, 13.287, 3.004], [12.99, 10.667, 7.417], [6.148, 13.385, 6.417], [10.709, 4.111, 11.153], [7.399, 12.224, 4.648], [6.946, 0.833, 14.832], [9.039, 1.218, 2.596]], "Te": [[0.431, 14.04, 14.222], [6.573, 0.494, 2.071], [10.634, 8.061, 12.686], [2.76, 1.332, 5.967], [3.545, 12.839, 5.923], [4.922, 6.165, 13.741], [13.592, 6.298, 6.357], [8.925, 10.619, 14.628], [5.914, 15.341, 10.395], [2.618, 12.705, 1.979], [12.447, 14.092, 5.104], [0.192, 7.958, 10.164], [1.849, 10.957, 11.931], [6.359, 0.502, 5.587], [13.438, 9.729, 13.705], [0.427, 12.077, 5.405], [5.728, 11.066, 2.887], [4.035, 9.089, 8.937], [10.711, 11.892, 10.711], [1.049, 9.126, 5.244], [6.558, 11.773, 12.131], [10.532, 13.534, 3.014], [10.279, 4.614, 5.033], [7.619, 3.411, 14.938], [14.621, 7.559, 15.103], [0.053, 1.628, 14.262], [0.721, 5.04, 12.065], [3.397, 0.843, 0.1], [4.899, 4.072, 11.106], [12.744, 7.574, 3.312], [11.033, 9.15, 4.839], [7.608, 2.935, 11.751], [9.545, 7.133, 8.519], [10.908, 9.524, 0.913], [11.41, 2.68, 14.07], [10.653, 4.204, 8.383], [3.138, 12.741, 8.652], [14.44, 2.25, 7.25], [12.205, 12.71, 12.876], [3.55, 14.881, 12.04], [0.444, 11.043, 14.597], [7.577, 10.021, 6.103], [1.694, 4.702, 0.995], [5.642, 5.404, 2.468], [4.667, 2.01, 9.083], [13.738, 0.453, 1.977], [13.097, 4.997, 14.425], [13.596, 4.331, 1.804], [2.204, 7.157, 14.295], [7.335, 11.619, 8.463], [14.633, 13.722, 11.704], [7.144, 6.231, 7.393], [10.064, 15.374, 10.718], [12.379, 6.147, 11.436], [8.088, 12.914, 0.605], [15.357, 8.582, 2.735], [8.933, 3.884, 2.085], [9.13, 6.16, 14.085], [8.448, 0.395, 8.497], [1.748, 3.124, 3.356], [2.541, 5.53, 10.028], [15.248, 11.479, 8.474], [4.313, 3.915, 0.245], [13.79, 2.004, 10.657], [2.57, 0.295, 2.684], [13.707, 4.814, 8.707], [15.062, 14.777, 7.076], [4.145, 5.085, 6.315], [7.322, 8.779, 3.041], [12.448, 15.304, 9.233], [2.133, 2.635, 12.567], [0.988, 6.252, 6.065], [1.564, 14.964, 9.295], [9.282, 14.991, 14.486], [11.957, 9.615, 9.616], [3.657, 7.117, 3.207], [13.921, 11.696, 1.844], [11.32, 12.798, 7.256], [3.3, 8.811, 1.023], [7.828, 3.375, 8.216], [8.168, 9.311, 9.931], [11.897, 2.451, 4.525], [5.069, 13.313, 13.84], [1.586, 3.515, 7.376], [5.502, 9.1, 12.681]]}}, "run_times": ["melt and quench on a learned NEP in LAMMPS, and an anneal on PET-MAD-S 1.6, 6 runs (97 to 104 atoms): 600 to 1,588 s each on 4 vCPUs (AMD EPYC, Intel Xeon).", "r²SCAN+rVV10 relaxation in VASP, 6 runs (97 to 104 atoms): 983 to 2,358 s each on 16 vCPUs (AMD EPYC, Intel Xeon).", "a step, with no result, 4 runs: 92 to 138 s each on 16 vCPUs (AMD EPYC).", "r²SCAN+rVV10 elastic constants in VASP, 6 runs (97 to 104 atoms): 1,019 to 1,418 s each on 16 vCPUs (AMD EPYC, Intel Xeon).", "HSE06 levels in VASP, 4 runs (97 to 104 atoms): 208 to 316 s each on 16 vCPUs (AMD EPYC, Intel Xeon).", "r²SCAN optical spectrum in VASP, 4 runs (97 to 104 atoms): 489 to 948 s each on 16 vCPUs (AMD EPYC, Intel Xeon)."]}